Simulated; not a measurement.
{"formula": "Cu2Ga2Te3Se", "space_group": "C2", "property": "Pockels effect", "method": {"name": "r²SCAN perturbation theory for χ⁽²⁾, the Raman tensors and the Born charges, and r²SCAN+rVV10 finite displacements for the vibrations at Γ, in a clamped cell at 0 K and at low optical frequency", "program": "The DFT code, with our own scripts for combining those by Veithen, Gonze and Ghosez's formula", "known_error": "The error of these figures isn't known, since our tests against measurement counted no such run."}, "notes": ["Copper's filled 3d levels lie too high in r²SCAN, which often makes the gap far too narrow, so the electrons' response may be several times too large.", "The values leave out spin–orbit coupling.", "The remaining notes are on the crystal's structure and ground state.", "r²SCAN+rVV10 puts Cu's and Ag's filled d levels too high, so such a compound's gap is typically 0.6 to 1.1 eV too narrow, and can close.", "With spin–orbit coupling a gap in r²SCAN+rVV10 is usually too narrow, so it needn't be nearer the real one than the gap without."], "caution": "Some of these results are doubtful; see the notes after them.", "values": {"largest_r_pm_per_V": null, "largest_n3r_pm_per_V": null, "largest_n3r_over_the_permittivity_along_the_field_pm_per_V": null}, "structure": {"cell": {"a": 13.085, "b": 5.904, "c": 5.892, "beta": 116.36}, "sites": [["Cu", "4c", 0.1189, 0, 0.8558], ["Ga", "4c", 0.1216, 0.4752, 0.3824], ["Te", "2a", 0, 0.7449, 0], ["Te", "4c", 0.2497, 0.736, 0.7633], ["Se", "2b", 0, 0.2322, 0.5]], "relaxed_in": "r²SCAN+rVV10", "starting_structure": "a calculated one from the Open Quantum Materials Database"}, "ground_state": {"method": "r²SCAN+rVV10", "program": "dft", "energy_above_hull_meV_per_atom": 12, "magnetic_order": "none"}, "notes_on_the_results": {"notes": ["This run failed a check, so its figures are only in these notes, as calculated, and aren't given as values. In r²SCAN+rVV10 the least direct gap is only 0.69 eV, under our limit of 0.7 eV, below which a response of third order depends strongly on the gap, and may not be converged.", "The electrons' response keeps r²SCAN's own gap, which is about 0.7 eV on its k-mesh, though a mesh can miss the band edges. The cell is clamped, as above its acoustic resonances, so the part that a piezoelectric strain adds is left out.", "r in pm/V, with its electrons' and its ions' parts in brackets, and x along a, y along b and z normal to both: r₄₃ = −4.63 (−4.33, −0.30), r₃₂ = −4.54 (−4.39, −0.14), r₆₃ = −3.90 (−3.57, −0.33), r₁₂ = +3.86 (+3.62, +0.25), r₄₁ = −3.69 (−3.60, −0.09), r₅₂ = −3.68 (−3.54, −0.13), and the other independent entries are smaller.", "The largest coefficient for any polarisation of the light and direction of the field is 7.10 pm/V, for light polarised at θ = 42° from z and φ = 64° from x, and a field at θ = 39° from z and φ = 63° from x. The clamped permittivity along that field is 13.0.", "Of that coefficient, taken as positive, the electrons give +6.67 pm/V and the ions +0.43. The ions' largest parts come from the vibrations at 194 cm⁻¹ (+0.48 pm/V, with its kinetic energy 50% on Se and 36% on Cu), 200 cm⁻¹ (−0.46 pm/V, with 50% on Ga and 40% on Te) and 78 cm⁻¹ (+0.19 pm/V, with 37% on Te, 31% on Cu and 25% on Ga).", "The electrons' refractive index n at low frequency is 3.311 for light polarised at θ = 17° from z and φ = 0° from x; 3.324 along b; 3.383 at θ = 73° from z and φ = 180° from x (x lies along a, and z is normal to a and b). A field E changes the refractive index n by −n³rE/2.", "The product n³r reaches 259 pm/V, for about the same light and field as r.", "The ratio of n³r to the clamped permittivity along the field reaches 19.9 pm/V, for about the same light and field as r."]}, "run_times": {"this_property": ["r²SCAN DFPT Raman tensors and χ⁽²⁾ with their ground state (8 atoms, 4×4×4 k-mesh, 9×9×9 k-mesh for the density and further k-points of its own for the field's response): 58 min on 16 vCPUs (AMD EPYC).", "r²SCAN+rVV10 finite-difference Γ-point phonons with their ground state (8 atoms, 200 k-points): 3.4 min on 16 vCPUs (AMD EPYC).", "r²SCAN DFPT permittivity and Born charges with their ground state (8 atoms, 200 k-points, further k-points of its own for the field's response): 2.8 min on 16 vCPUs (AMD EPYC).", "Together these used 17 vCPU-hours."]}}